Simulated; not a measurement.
{"film": "NiAl", "face": "NiAl(100)", "precursor": "NiCl2", "co_reactants": ["AlCl3", "H2"], "about": "A calculated cycle of thermal atomic layer deposition (ALD), in growth on one face of the film itself, so it says nothing of nucleation on another material. Its values are calculated, and use a measurement only where they say so. The precursor and the process may never have been tried, and volatility wasn't calculated. * marks an adsorbed species, (g) a gas and (s) a solid. Formulas show which atoms are joined, and no multiple bonds.", "caveat": "In rev-vdW-DF2's tests of this slab with Cl, CO and an adatom, a finer k-mesh than the energies' moved an energy of adsorption by up to 0.02 eV (1.4%), a wider cell (where the site was the same) by 0.007 eV (0.4%), and more held layers by 0.03 eV (1.9%), where the percentages are of those energies' mean size.", "series": ["Thermal ALD on NiAl(100) with AlCl3 and then H2, in which the metal's precursor changes", "Thermal ALD on NiAl(100) from NiCl2, in which the co-reactant changes", "Thermal ALD from NiCl2 and AlCl3 and then H2, in which the film or its face changes"], "conditions": "NiCl2 at 10 Pa for 2 s, then AlCl3 at 100 Pa for 10 s, then H2 at 100 Pa for 10 s, each followed by 5 s in vacuum. Single NiCl2 units are in equilibrium with larger molecules, which are taken to land as such units with no barrier. Single AlCl3 units are in equilibrium with larger molecules, which are taken to land as such units with no barrier.", "method": {"slab": "The slab was cut from the crystal at rev-vdW-DF2's lattice (a = 2.881 Å), and is 8.6 Å thick, with its lowest 57% of atoms held and Al outermost. In rev-vdW-DF2 its surface energy is 26% above that of the lowest face that was tried, (110), at chemical potentials midway between those of the film's equilibria with its two neighbouring solids.", "dft": "Plane-wave PAW DFT in our DFT code. Each adsorbed fragment and each step was calculated alone on a slab about 11 to 14 Å wide. Learned potentials proposed poses and paths, and rev-vdW-DF2 gave the structures and the adsorbates' harmonic vibrations. r²SCAN+rVV10, optB88-vdW and RPBE are single points on those. optB88-vdW is close kin to rev-vdW-DF2, so their agreement shows little. RPBE has no dispersion, and can leave a molecule unbound on those structures, which acts as a false barrier to its landing, so its kinetics means little for bulky precursors.", "network": "The steps were listed by rule: the loss of each ligand, the scissions of small fragments, chosen transfers of H and of ligands, and the ways to volatile products. A step outside that list may be faster. A metal complex or silane that any of our cycles doses is taken only in the pose in which it lands, even where a step makes it on the face. Some have a form that is lower by 0.2 to about 2 eV, so such a step can be far too slow. The co-reactant by itself runs on all this cycle's steps, which depend on the precursor's ligands, so its own deposit, and whether growth counts as self-limited, can differ greatly between cycles on one face.", "rates": "Harmonic transition-state theory, on the adsorbates' own modes less a saddle's lowest, with those under 50 cm⁻¹ raised to that, and ideal gases with their full entropy. There's no tunnelling, and equivalent paths count once. Diffusion and a molecule's landing in its adsorbed state are assumed to have no barrier. An atom joins or leaves a solid, with no barrier, as a bare adatom. On a flat face a lone one usually lies well above the solid, so the last ligand may leave more easily at a real step or island. A metal atom can also do so with one of the face's O, as at a kink, and in a further run with one halogen. Either can give etching, which may or may not be real. Where DFT's layers of a compound film's own elements, or of Al or Zn, gather into islands, atoms also pass straight between those and the solids, which can speed etching as well as growth, though a step's values are a lone adatom's. Other atoms first have to leave theirs.", "simulation": "Our own mean-field rate equations, with 15 sites a nm² and nothing fitted to measurements, ran from the clean face for up to 100 cycles. Residues can go on building up for thousands, so even a growth that isn't marked as still changing may later fall, or stop. By-products never return, one with a metal, Si or B but no C or H leaves no faster than its vapour pressure in that functional allows (where it isn't also a reactant, and the calculated solids and 100 Pa of O2 can make it up; RPBE's is often many powers of ten above the others', and can give false etching), and the face keeps its structure. In a cycle, residues stay on top and block the face, and a solid that their chemical potentials favour is only noted. The precursor was also run by itself, on the steps that all its cycles on this face share, and once more with its metal's carbides, nitrides, oxides and phosphides free to grow and one atomic layer of the film within reach. Any carbon of its own can also become graphite, with no barrier, in a third such run, and in no other. In those three its own O, and its N except on a nitride, are crowded as its other fragments are. No other solid has a surface of its own, so the model can miss the growth of an oxide that ends a real window. The cycles ended sooner only where they repeated exactly, or were very slow to integrate. Any others are marked as still changing if their deposit varied by over 5% plus 0.005 atoms a nm² in the last 30, unless they swing. A swing's mean can depend on the time steps. The metal and each calculated compound of the film's two elements can grow, with no barrier to nucleation or to mixing, though a bare metal atom reaches a compound only through its pure solid, and one atomic layer of the earlier film can react in each cycle, or in the whole of a reactant's run by itself. Many windows rest on that depth. Bare foreign adatoms that are under 1e-20 a site name no solid, unless the face also holds islands of them, or bare carbon chains.", "crowding": "A fragment's binding weakens as in DFT's layers of it, or of one with the same two or more atoms other than H, and steeply beyond the densest, which a small cell can make too sharp for a large ligand. Any other, and NH3, is raised by the layer's spreading pressure times its van der Waals footprint, and if it's volatile by at most its binding. Any attraction in DFT's layers is left out, unless single atoms gather into islands. A gas with a calculated vapour pressure counts as volatile above 1e-4 Pa, a sharp switch that can itself start or stop the growth. Only this cycle's own layers lend their curves, so another cycle on this face may crowd the same fragment differently. A molecule that may lie on top of the layer takes almost no room, so one that evaporates slowly can pile up past a layer. A metal complex's saddle is raised as its reactants are, and any other by the mean of its two sides. There are no hydrogen bonds between unlike species, so NH3 and H2O are hindered too much. In 5678 of our rev-vdW-DF2 calculations of a fragment or a saddle in a layer of another, made after this rule was chosen, the mean rise was 0.52 eV, and 0.80 eV by this rule, whose mean error was 0.50 eV (77% of the rises' mean size). 40% of those layers were of O, CO, Cl or F, and 75% on pure metals. A full layer can jam, since a step's products need their whole size in it, which can give a false lack of growth. Growth can be very sensitive to those sizes: making one residue 7% smaller cut one cycle's a hundredfold, and giving fragments that differ only in H their own sizes, in place of one, moved some onsets by over 200 K, in several functionals alike. The model also assumes that H crowds only H, that bare metal atoms crowd only each other, that a co-reactant's own O, N, halogen, Si, B, Al or Zn species crowd only each other (but for O beside a halide or oxide precursor), and that all the rest crowd each other. In DFT's layers those groups do crowd each other. The assumption stands in for a real layer's defects and for reactions on top of it, so the groups' amounts can add up to more than a real face holds. One further run has a single group."}, "checks_against_measurements": ["This model missed our pass mark against published processes (70% of each outcome right, and temperatures within 50 K, better than guessing their median and 75% in order). So did an earlier version, whose cases guided its changes. It ran at its own doses, on flat faces, and is fitted to no case, but wasn't built blind to any. Growth counted, self-limited or not, at any temperature that the paper tried, unless one foreign solid stayed favoured. The figures are rev-vdW-DF2's. Its new cases are too few for a pass. Of 6 processes that grew the metal, it grew it in 3, but all of those are just old cases with one more dose. In 6 that grew an oxide or a nitride, it grew no metal, but nothing else either. For 7 precursors, its temperatures of decomposition were a mean 219 K from the published ones (42% of the absolute temperature; +162 K with its sign), or 120 K (23%; +40 K) if their carbon can become graphite, against 85 K for guessing their median. Many of the published ones are only upper bounds, and one is disputed. On the old cases, which are no test of the changes, it grew the metal in 19 of the 24 that did (RPBE in 4, and rev-vdW-DF2 in 2 if every adsorbate crowds every other), and wrongly in 3 of the 11 that didn't. It was off by 78 K (16%; +58 K) in 18 lowest reported temperatures of growth, against 47 K for guessing, and by 267 K (50%; +255 K) in 8 of decomposition, or 126 K (24%; +37 K) with graphite, against 86 K. Temperatures outside 50 to 650 °C count as those ends, and without graphite 9 of the 15 precursors didn't decompose below 650 °C. Most of the processes that grew the metal burn the ligands of Ru, Rh or Ir, and none confirms the model's growth from a chloride, or of a silicide or an aluminide.", "The model also missed our pass mark on published processes for Co, Cu, Ni, Pt, W and four nitrides, with no silicide or aluminide among them. They were listed beforehand, but the model was then changed after runs on closely related cycles, and a few weren't calculated. In rev-vdW-DF2 it grew the metal in 13 of 15 that did (7 if every adsorbate crowds every other, and 4 in RPBE), though two of those were only a Cu precursor's own decomposition. The count stayed at 13 until more of nitrogen's steps were added, which made it 14, but that came after these results had been seen, so the gain is no test. It grew the metal in just 2 of 12 more that had been set aside as poorer tests. It grew a conducting nitride in 2 of 10 that did, and only from 450 °C. Of 28 that gave an oxide, another nitride or nothing, it wrongly grew the conductor in 11 (4 with that crowding), and nothing in 14. With O₂ or O₃ as the only co-reactant, all 12 processes of Co, Cu, Ni and W really gave oxides, but it gave the metal in 7. It was off by a mean 122 K (23% of the absolute temperature; +89 K with its sign) in 11 lowest reported temperatures of growth, most of all on the nitrides, against 79 K for guessing their median. In 11 temperatures of decomposition, many only bounds and none on Cu or Ni, it was off by 264 K (51%; +264 K), or 135 K (26%; +84 K) with graphite, against 66 K. Those figures count as 650 °C the 2 that didn't grow below that, and the 7 that didn't decompose (1 with graphite).", "Against the tabulated enthalpies of 26 whole reactions of 12 precursors (halides, carbonyls and RuO₄), for each molecule of precursor, the mean absolute error was 1.57 eV (47% of the mean size) in rev-vdW-DF2, 1.59 (47%) in r²SCAN+rVV10, 1.94 (57%) in optB88-vdW and 1.76 (52%) in RPBE. Every one was too far uphill in every method, so the methods' spread doesn't show this error. VASP repeated three of them in all but RPBE, and was a further 0.05 to 0.36 eV uphill (2% to 13% of the error). In rev-vdW-DF2, 93 differences between them of over 0.3 eV (5.1 on average) were 15% off, and 95% had the right sign. So rev-vdW-DF2 missed our pass mark (0.5 eV and 15%). For 3 that burn two precursors' ligands, the mean absolute error was 5.53 eV (8.9% of the mean size) in rev-vdW-DF2, 4.46 (7.1%) in r²SCAN+rVV10, 5.67 (9.1%) in optB88-vdW and 4.88 (7.8%) in RPBE. So rev-vdW-DF2 missed our pass mark (the same).", "Against 15 barriers of small molecules on Ru, Rh, Ir and NiAl, derived from measurements (three are those of functionals that match molecular beams, one of them RPBE), the mean absolute error was 0.41 eV (46% of the mean size) in rev-vdW-DF2, 0.50 (55%) in r²SCAN+rVV10, 0.35 (39%) in optB88-vdW and 0.16 (18%) in RPBE. On average rev-vdW-DF2 put the 7 from the gas 0.56 eV (77%) too low, the 5 splittings on the surface 0.29 eV (31%) too low and the 3 recombinations 0.28 eV (22%) too high. In rev-vdW-DF2, 29 differences between them of over 0.2 eV (0.87 on average) were 58% off, and 86% had the right sign. So rev-vdW-DF2 missed our pass mark (0.2 eV and 25%, with differences under 50% off and 85% right in sign). RPBE met it. Trends between faces are barely tested. No measured case had a halogen, a precursor or a large ligand, or was on Mo or a silicide.", "Against 9 binding energies of H, O and small molecules on Ru, Rh and Ir, derived from measurements, the mean absolute error was 0.33 eV (29% of the mean size) in rev-vdW-DF2, 0.49 (43%) in r²SCAN+rVV10, 0.33 (29%) in optB88-vdW and 0.29 (25%) in RPBE. In rev-vdW-DF2, all of them were too strong. RPBE's error is mostly that of NH₃ and two alkanes, which it binds too weakly or not at all. In rev-vdW-DF2, 7 differences between them of over 0.2 eV (0.61 on average) were 25% off, and 100% had the right sign. So rev-vdW-DF2 missed our pass mark (0.2 eV and 25%, with differences under 50% off and 85% right in sign). Trends between faces are barely tested. No measured case had a halogen, a precursor or a large ligand, or was on Mo or a compound."], "this_network": {"fragments": 19, "steps": {"with a saddle": 18, "with no saddle on their lowest proposed path": 1, "with an estimated top": 3, "dropped, since a fragment of theirs falls apart by itself": 2, "left out for want of a value": 1}, "layers": 5, "left_out": ["AlCl* + H* → Al* + HCl*"]}, "how_steps_are_given": "Each functional's list is the reaction energy and the barrier (electronic, in eV), and log10 of the rate constant per second at 200, 300 and 400 °C. All are for the bare face, and count from reactants that lie apart, so crowding changes them. A rate is the constant times each reactant's coverage, and a landing's is for one site at its dose's pressure. The bonds and the prefactor are rev-vdW-DF2's, and the prefactor goes with the electronic barrier at 300 °C. The lists of fastest steps rank only scissions, chosen transfers and desorption, and not additions or most other reverse steps, which may be faster.", "cycle": {"simulation": "rev-vdW-DF2's at 150 °C", "outcome": "self-limited growth, off the film's composition", "its last cycle's balance for each Ni atom, to two figures, without traces but with side reactions, which an endless supply of gas can make huge": "0.72 [NiCl2]2(g) + H2(g) → Ni(s) + 0.44 NiCl2(g) + 2 HCl(g)", "doubt": "For its gases to leave at 150 °C, the model's crowding has to weaken their binding: HCl's by at least 1.2 eV and NiCl2's by at least 3.9 eV. On a real face they may stay, or react in another way.", "route": "One closed route along that cycle's net flows, for one unit of Ni. Others run beside it, so its net reaction needn't be the balance. On balance this route takes up no AlCl3.", "net": {"reaction": "1/2 [NiCl2]2(g) + H2(g) → Ni(s) + 2 HCl(g)", "electronic energy, and free energy at 200, 300 and 400 °C with each gas at 1 bar, in eV": {"rev-vdW-DF2": [-0.89, -1.06, -1.1, -1.14], "r²SCAN+rVV10": [-0.52, -0.69, -0.73, -0.77], "optB88-vdW": [-0.75, -0.92, -0.96, -1.0], "RPBE": [-0.63, -0.8, -0.84, -0.88]}, "agreement": "The functionals agree on the sign at 300 °C, where they differ by up to 0.37 eV, or 41% of its mean size.", "by_other_methods": {"about": "Enthalpy at 298 K, partly from measurement. The gases and the solid's free atoms are in each method, in Gaussians, with rev-vdW-DF2's vibrations. The atoms condense by their elements' measured enthalpies of sublimation (CRC Handbook, 2000), and a compound forms from its elements in rev-vdW-DF2. It has no spin–orbit coupling, whose lowering of a heavy atom would put deposition further downhill. No rate or simulation uses it. Against the tabulated enthalpies of 12 reductions of gaseous halides and oxides by H₂, the mean absolute error was 0.46 eV (20% of the mean size) in ωB97M-V, 0.55 (23%) in ωB97M(2) and 0.35 (15%) in CCSD(T). So ωB97M-V missed our pass mark (0.5 eV and 15%). On the 26 reactions by which the slabs' methods were checked, the mean absolute error was 0.72 eV (21% of the mean size) in ωB97M-V, 0.85 (25%) in ωB97M(2) and 0.32 (9.4%) in CCSD(T). On the 3 that burn ligands, the mean absolute error was 1.68 eV (2.7% of the mean size) in ωB97M-V, 1.68 (2.7%) in ωB97M(2) and 0.32 (2.1%) in CCSD(T) (on the 1 that gave a value). No scored case had Rh or Ir. The double hybrid ωB97M(2) can break down on Ni and Co complexes: it gives 4.0 eV for Ni(CO)4 → Ni + 4 CO, over twice CCSD(T)'s 1.9. No scored case had Co.", "enthalpy_at_25_°C_eV": {"ωB97M-V": -0.58, "ωB97M(2)": -0.37}}}, "doses": [{"dose": "NiCl2", "sum": "1/2 [NiCl2]2(g) → NiCl2*", "steps": [{"step": "[NiCl2]2(g) → 2 NiCl2*", "times": "1/2", "rev-vdW-DF2": [-9.99, 0.0, 3.5, 2.4, 1.1], "r²SCAN+rVV10": [0.0], "optB88-vdW": [-10.05, 0.0, 3.4, 2.2, 0.9], "RPBE": [-8.23, 0.0, 0.0, -1.1, -2.0]}]}, {"dose": "H2", "sum": "NiCl2* + H2(g) → Ni(s) + 2 HCl(g)", "steps": [{"step": "NiCl2* → NiCl* + Cl*", "rev-vdW-DF2": [-0.15, 0.16, 10.9, 11.2, 11.5], "r²SCAN+rVV10": [-0.08, 0.22, 10.3, 10.8, 11.0], "optB88-vdW": [-0.17, 0.16, 11.0, 11.3, 11.5], "RPBE": [-0.2, 0.15, 11.1, 11.3, 11.5], "bonds_at_the_saddle": "Ni–Cl 2.92 Å", "log10_prefactor": 12.7}, {"step": "H2(g) → H2*", "rev-vdW-DF2": [-0.04, 0.0, 5.8, 5.7, 5.7], "r²SCAN+rVV10": [-0.03, 0.0, 5.8, 5.7, 5.7], "optB88-vdW": [-0.05, 0.0, 5.8, 5.7, 5.7], "RPBE": [0.0, 0.0, 5.8, 5.7, 5.7]}, {"step": "NiCl* → Ni* + Cl*", "rev-vdW-DF2": [-0.03, 0.32, 9.2, 9.8, 10.2], "r²SCAN+rVV10": [0.07, 0.41, 8.3, 9.0, 9.5], "optB88-vdW": [-0.06, 0.31, 9.3, 9.9, 10.3], "RPBE": [-0.04, 0.34, 9.0, 9.6, 10.1], "bonds_at_the_saddle": "Ni–Cl 2.93 Å", "log10_prefactor": 12.6}, {"step": "H2* → 2 H*", "rev-vdW-DF2": [-1.0, 0.2, 8.2, 8.5, 8.6], "r²SCAN+rVV10": [-1.13, 0.22, 7.9, 8.3, 8.5], "optB88-vdW": [-1.07, 0.22, 8.0, 8.3, 8.5], "RPBE": [-0.84, 0.32, 6.9, 7.4, 7.7], "bonds_at_the_saddle": "H–H 0.83 Å", "log10_prefactor": 10.2}, {"step": "Cl* + H* → HCl(g)", "times": "2", "note": "No minimum was found for HCl*, whose pieces stand for it.", "rev-vdW-DF2": [2.56, 2.56, -11.8, -7.1, -3.9], "r²SCAN+rVV10": [2.76, 2.76, -13.9, -8.9, -5.4], "optB88-vdW": [2.67, 2.67, -13.0, -8.1, -4.7], "RPBE": [2.1, 2.1, -6.9, -3.1, -0.4], "log10_prefactor": 15.4}, {"step": "Ni* → Ni(s)", "reaction_energy_eV": {"rev-vdW-DF2": 0.21, "r²SCAN+rVV10": -0.05, "optB88-vdW": 0.28, "RPBE": 0.38}}]}]}, "competing_reactions": {"fastest_steps_of_each_reactant_and_ligand": {"NiCl2*": [{"step": "NiCl2* → NiCl* + Cl*", "values": "as above"}, {"step": "AlCl2* + NiCl2* → AlCl3* + NiCl*", "note": "Its top is the highest of several saddles.", "rev-vdW-DF2": [-0.14, 0.28, 9.7, 10.2, 10.6], "r²SCAN+rVV10": [-0.09, 0.26, 9.9, 10.4, 10.7], "optB88-vdW": [-0.18, 0.29, 9.5, 10.1, 10.5], "RPBE": [-0.14, 0.42, 8.2, 8.9, 9.5], "bonds_at_the_saddle": "Ni–Cl 2.36 Å, Al–Cl 3.42 Å", "log10_prefactor": 12.6}, {"step": "NiCl2* + Al* → AlCl* + NiCl*", "note": "Its top is the highest of several saddles.", "rev-vdW-DF2": [0.16, 0.68, 5.8, 7.1, 8.0], "r²SCAN+rVV10": [0.3, 0.76, 5.0, 6.4, 7.4], "optB88-vdW": [0.12, 0.73, 5.3, 6.7, 7.6], "RPBE": [-0.17, 0.73, 5.3, 6.7, 7.6], "bonds_at_the_saddle": "Ni–Cl 2.32 Å, Cl–Al 3.01 Å", "log10_prefactor": 13.1}, {"step": "NiCl2* → NiCl2(g)", "rev-vdW-DF2": [5.54, 5.54, -41.1, -30.9, -23.8], "r²SCAN+rVV10": [5.37, 5.37, -39.3, -29.5, -22.6], "optB88-vdW": [5.55, 5.55, -41.2, -31.0, -23.9], "RPBE": [4.45, 4.45, -29.5, -21.4, -15.7], "log10_prefactor": 17.7}], "AlCl3*": [{"step": "AlCl3* → AlCl2* + Cl*", "rev-vdW-DF2": [-0.01, 0.26, 10.3, 10.7, 11.1], "r²SCAN+rVV10": [0.01, 0.34, 9.5, 10.1, 10.5], "optB88-vdW": [0.01, 0.26, 10.3, 10.8, 11.2], "RPBE": [-0.06, 0.24, 10.5, 11.0, 11.3], "bonds_at_the_saddle": "Al–Cl 3.29 Å", "log10_prefactor": 13.1}, {"step": "AlCl3* + NiCl2* → AlCl4* + NiCl*", "rev-vdW-DF2": [0.25, 0.77, 4.5, 5.9, 6.9], "r²SCAN+rVV10": [0.36, 0.85, 5.2, 6.3], "optB88-vdW": [0.25, 0.78, 4.4, 5.9, 6.9], "RPBE": [0.32, 0.93, 2.8, 4.5, 5.7], "bonds_at_the_saddle": "Ni–Cl 2.96 Å, Al–Cl 3.59 Å", "log10_prefactor": 12.7}, {"step": "AlCl3* → AlCl3(g)", "rev-vdW-DF2": [2.74, 2.74, -12.0, -7.1, -3.7], "r²SCAN+rVV10": [2.91, 2.91, -13.8, -8.6, -5.0], "optB88-vdW": [2.8, 2.8, -12.7, -7.7, -4.2], "RPBE": [1.88, 1.88, -2.9, 0.4], "log10_prefactor": 17.0}], "H2*": [{"step": "H2* → H2(g)", "rev-vdW-DF2": [0.04, 0.04, 11.3, 11.2, 11.1], "r²SCAN+rVV10": [0.03, 0.03, 11.4, 11.3, 11.2], "optB88-vdW": [0.05, 0.05, 11.2, 11.1, 11.0], "RPBE": [0.0, 0.0, 11.7, 11.5, 11.4], "log10_prefactor": 11.5}, {"step": "H2* → 2 H*", "values": "as above"}, {"step": "H2* + Cl* → Cl* + 2 H*", "note": "Its top isn't a converged saddle, but is held where a learned potential's was. No minimum was found for HCl*, whose pieces stand for it.", "rev-vdW-DF2": [-1.0, 1.53, -5.9, -3.1, -1.2], "r²SCAN+rVV10": [-1.13, 1.59, -6.5, -3.7, -1.7], "optB88-vdW": [-1.07, 1.57, -6.3, -3.5, -1.5], "RPBE": [-0.84, 1.5, -5.5, -2.9, -1.0], "log10_prefactor": 10.3}]}, "the_precursor_alone": {"about": "One dose and purge of the precursor on the clean face at 400 °C, in rev-vdW-DF2's simulation.", "gases_given_off_less_taken_up_per_nm2": {"NiCl2(g)": -22, "Cl2(g)": 7.1, "AlCl3(g)": 4.1, "[NiCl2]2(g)": -0.071}, "left_on_each_nm2": {"Ni*": 12, "Cl*": 6.5, "AlCl3*": 3.1, "NiCl2*": 0.98}, "doubt": "For its gases to leave at 400 °C, the model's crowding has to weaken their binding: Cl2's by at least 3.6 eV. On a real face they may stay, or react in another way.", "one_of_its_routes": "NiCl2(g) → Ni(s) + Cl2(g)", "steps": [{"step": "NiCl2(g) → NiCl2*", "rev-vdW-DF2": [-5.54, 0.0, 3.4, 3.8, 3.8], "r²SCAN+rVV10": [-5.37, 0.0, 3.2, 3.8, 3.8], "optB88-vdW": [-5.55, 0.0, 3.5, 3.8, 3.8], "RPBE": [-4.45, 0.0, 3.9, 3.8, 3.8]}, {"step": "NiCl2* → NiCl* + Cl*", "values": "as above"}, {"step": "NiCl* → Ni* + Cl*", "values": "as above"}, {"step": "2 Cl* → Cl2(g)", "note": "No minimum was found for Cl2*, whose pieces stand for it.", "rev-vdW-DF2": [5.8, 5.8, -45.7, -35.1, -27.7], "r²SCAN+rVV10": [6.28, 6.28, -50.9, -39.3, -31.3], "optB88-vdW": [5.9, 5.9, -46.8, -36.0, -28.4], "RPBE": [5.17, 5.17, -39.0, -29.6, -23.0], "log10_prefactor": 15.9}, {"step": "Ni* → Ni(s)", "values": "as above"}]}, "by_thermodynamics": {"about": "Each reactant's most favourable overall reaction by itself or with the film, whatever its rate, among the calculated solids and this network's gases, by rev-vdW-DF2's free energy at 300 °C.", "NiCl2": {"reaction": "19/6 NiAl(s) + NiCl2(g) → 5/6 Ni5Al3(s) + 1/3 [AlCl3]2(g)", "electronic energy, and free energy at 200, 300 and 400 °C with each gas at 1 bar, in eV": {"rev-vdW-DF2": [-3.48, -2.82, -2.69, -2.56], "r²SCAN+rVV10": [-3.07, -2.41, -2.28, -2.15], "optB88-vdW": [-3.54, -2.88, -2.75, -2.62], "RPBE": [-2.8, -2.14, -2.01, -1.88]}, "agreement": "The functionals agree on the sign at 300 °C, where they differ by up to 0.74 eV, or 30% of its mean size."}, "AlCl3": {"reaction": "AlCl3(g) → 1/2 [AlCl3]2(g)", "electronic energy, and free energy at 200, 300 and 400 °C with each gas at 1 bar, in eV": {"rev-vdW-DF2": [-0.63, -0.22, -0.14, -0.06], "r²SCAN+rVV10": [-0.72, -0.3, -0.23, -0.15], "optB88-vdW": [-0.65, -0.24, -0.16, -0.08], "RPBE": [-0.46, -0.05, 0.03, 0.11]}, "agreement": "The functionals disagree on the sign at 300 °C, where they differ by up to 0.26 eV, or 186% of its mean size."}, "H2": "none"}, "decomposition_in_the_gas": {"method": "Single points in Gaussian bases in our DFT code, on PBE0-D3(BJ) structures, for the single steps that a search with the learned potential OrbMol-v2 found likeliest. Saddles have transition-state theory's rates, and bonds that break without one a ceiling, from rejoining at every collision. The rates are for 10 Pa of the vapour in 100 Pa of N2, and are forward ones alone, so less is lost where the products rejoin. Surfaces, chains and routes of several steps aren't counted, and can be far faster. Against 5 measured rates of silanes' and aluminium alkyls' eliminations at high pressure, the rates were off by a mean factor of 18.1 in ωB97M-V, 19.8 in PBE0-D3(BJ) and 86.0 in r²SCAN-D4. As free-energy barriers, in ωB97M-V, 8 differences between them of over 0.2 eV (0.68 on average) were 29% off, and 100% had the right sign. So ωB97M-V missed our pass mark (tenfold, with differences under 50% off and 85% right in sign). No transition metal's rate was checked, nor the slowing at low pressure. These rates aren't in the simulation.", "NiCl2": {"fastest_at_400_°C": "NiCl2 → NiCl + Cl", "doubts": ["These are the rates of the route through single NiCl2 alone, and neither the vapour's rate nor a ceiling on it: at 300 °C it's mostly oligomers, which may decompose far faster by themselves."], "log10 of the calculated channels' forward rate per second at 200, 300 and 400 °C": {"ωB97M-V": [-29.8, -21.9, -16.8], "PBE0-D3(BJ)": [-31.4, -23.2, -17.9], "r²SCAN-D4": [-35.1, -26.2, -20.6], "ωB97M(2)": [-28.6, -20.9, -16.0], "CCSD(T)": [-32.5, -24.1, -18.7]}, "notes_on_the_results": {"doubts": ["The splitting of Ni2Cl4 isn't counted as decomposition. In ωB97M-V, under 0.1% of the formula units in 10 Pa are single NiCl2 at 100 °C, and 96.7% at 400 °C. The total lacks their reactions with each other, and the oligomers' own channels."]}}, "AlCl3": {"fastest_at_400_°C": "AlCl3 → AlCl2 + Cl", "log10 of a ceiling on the calculated channels' forward rate per second at 200, 300 and 400 °C": {"ωB97M-V": [-40.4, -30.4, -24.0], "PBE0-D3(BJ)": [-38.6, -28.8, -22.6], "r²SCAN-D4": [-38.8, -29.1, -22.9], "ωB97M(2)": [-39.3, -29.6, -23.4], "CCSD(T)": [-39.3, -29.6, -23.4]}, "notes_on_the_results": {"doubts": ["The splitting of Al2Cl6 isn't counted as decomposition. In ωB97M-V, 0.134% of the formula units in 10 Pa are single AlCl3 at 100 °C, and 99.8% at 400 °C. The total lacks their reactions with each other, and the oligomers' own channels."]}}, "H2": {"fastest_at_400_°C": "H2 → 2 H", "log10 of a ceiling on the calculated channels' forward rate per second at 200, 300 and 400 °C": {"ωB97M-V": [-39.8, -31.6, -25.8], "PBE0-D3(BJ)": [-38.0, -30.1, -24.5], "r²SCAN-D4": [-39.4, -31.3, -25.6], "ωB97M(2)": [-39.8, -31.6, -25.8], "CCSD(T)": [-40.2, -31.9, -26.1]}}}}, "simulated_growth": {"about": "Simulated every 25 °C. Growth is the metal's atoms a nm² in the last cycle, and counts from 0.15. It's unlimited, as in chemical vapour deposition, if it's over 30 or if a dose of the precursor by itself still deposits over a quarter as much after 200 to 1,900 s of it, on the shared steps, which lack any traps or routes that this cycle's add. That deposit may then still be changing, by tenfold or more. What one reactant deposits otherwise is named at about that share, and etching is a net loss of the metal. Such rates assume an endless supply of gas. Self-limited growth needn't be saturated, since the cycle may clear the residues that stop a reactant by itself. A window is where growth is self-limited, the metal's share of the deposit is within 9 at.% of the film's, the precursor doesn't go on depositing with its residues, and no foreign solid is named. One is named only if it's favoured at the end of every dose (in unlimited growth, of the precursor's), among the elements and the incomplete set of compounds, nearly all binary, that were calculated. The face also has to hold over one atom a nm² of each of its foreign elements, even if only in whole ligands, so a solid may be favoured within a window too. Of several, the one that gains most for each of its atoms is named, though another may be more stable. Where the cycles swing, and no solid passes that test in all of them, one that passes it in over half of them is named. All four functionals put every checked deposition from a halide, a carbonyl or RuO4 too far uphill, by about half of its enthalpy's mean size, so a lack of growth, or etching, may be false even where they agree.", "doubt": "For this halide the functionals may err downhill. rev-vdW-DF2's enthalpy of NiCl2(g) → Ni(s) + Cl2(g) at 25 °C is 0.29 eV, 63% under CCSD(T)'s 0.78 (which uses the metal's measured sublimation), and optB88-vdW's is near it. So their growth, above all by the precursor alone, may be false or begin too cold. Any metal from the precursor by itself grows at this compound face's rates, though it would soon cover the face, so such growth may be false. In rev-vdW-DF2 NiCl2's dose is over 10,000 times its vapour pressure at 50 to 275 °C, so it would probably just condense there. The model doesn't let it, so any growth there may be false. At 75 °C in rev-vdW-DF2; 75 °C in optB88-vdW the cycles don't settle, but swing, and their mean is given. Such swings need the model's uniform layer, and may not be real.", "rev-vdW-DF2": {"outcomes": {"50 °C": "no growth of NiAl", "75 to 200 °C": "self-limited growth, off the film's composition", "225 to 300 °C": "unlimited growth, off the film's composition, with solid NiCl2 favoured", "325 to 650 °C": "unlimited growth, off the film's composition"}, "°C": [100, 150, 200, 250, 300, 350, 400], "Ni in a cycle": [3.1, 1.1, 0.51, 0.64, 0.79, 3.3, 12], "Al in a cycle": [0, 0, 0, 0.025, 0.28, 1.3], "Ni from the precursor alone": [-0.015, 0, 0.073, 0.23, 0.45, 1.9, 7.8], "where_the_layer_swings_from_cycle_to_cycle_so_that_the_last_ones'_mean_is_given": "75 °C", "at_50_°C_where_the_cycles_give_no_growth": {"left_on_each_nm2": {"Ni*": 8.9, "H*": 5.9, "NiCl2*": 5.7}, "most_limiting_step": "None was confirmed. Making 1/3 Ni(s) + Al* → 1/3 NiAl3(s) ten times faster both ways raises the growth a few cycles later from 0.00067 to 0.0019, the most of 12 tried that pile up no residue, but that gain fades. Over the last 20 of 200 more cycles the mean growth is 0.069 with that haste, and 0.069 without. No other step was followed so long."}}, "r²SCAN+rVV10": {"outcomes": {"50 to 75 °C": "no growth of NiAl", "100 to 350 °C": "self-limited growth, off the film's composition", "375 to 475 °C": "self-limited growth, off the film's composition; a dose converts or removes nearly all of the main solid within reach, so the amounts may depend on that assumed depth", "500 to 650 °C": "self-limited growth, off the film's composition"}, "°C": [100, 150, 200, 250, 300, 350, 400], "Ni in a cycle": [3.8, 2.4, 0.87, 0.34, 0.67, 2.9, 4.9], "Al in a cycle": [0.0076, 0.061, 0, 0, 0.011, 0.29, 0.8], "Ni from the precursor alone": [0.02, -0.016, 0.026, 0, 0, 0, 0], "at_75_°C_where_the_cycles_give_no_growth": {"left_on_each_nm2": {"H*": 7.0, "NiCl2*": 5.3, "Ni*": 4.4}, "most_limiting_step": "NiCl2* → NiCl* + Cl*, in the dose and purge of H2. Its barrier on the bare face is 0.22 eV. Made ten times faster both ways, it raises the growth a few cycles later from 0.059 to 0.18, the most of 7 tried that pile up no residue. Over the last 20 of 200 more cycles the mean growth is 0.22 with that haste, and 0.064 without."}}, "optB88-vdW": {"outcomes": {"50 °C": "no growth of NiAl", "75 to 275 °C": "self-limited growth, off the film's composition", "300 °C": "unlimited growth, off the film's composition, with solid NiCl2 favoured", "325 to 650 °C": "unlimited growth, off the film's composition"}, "°C": [100, 150, 200, 250, 300, 350, 400], "Ni in a cycle": [3.7, 1.7, 0.7, 0.54, 0.67, 1.6, 6.4], "Al in a cycle": [0, 0, 0, 0, 0.16, 0.57, 1.2], "Ni from the precursor alone": [-0.027, 0.02, 0.017, 0.076, 0.17, 0.64, 2.0], "still_changing_in_the_last_cycle": "50 °C", "where_the_layer_swings_from_cycle_to_cycle_so_that_the_last_ones'_mean_is_given": "75 °C", "at_50_°C_where_the_cycles_give_no_growth": {"left_on_each_nm2": {"Ni*": 6.3, "H*": 6.1, "NiCl2*": 5.7}, "most_limiting_step": "AlCl3* + NiCl2* → AlCl4* + NiCl*, in the dose and purge of AlCl3. Its barrier on the bare face is 0.78 eV. Made ten times faster both ways, it raises the growth a few cycles later from 0.001 to 0.0024, the most of 9 tried that pile up no residue. Over the last 20 of 200 more cycles the mean growth is 0.14 with that haste, and 0.037 without."}}, "RPBE": {"outcomes": {"50 to 550 °C": "self-limited growth, off the film's composition", "575 to 650 °C": "etching; a dose converts or removes nearly all of the main solid within reach, so the amounts may depend on that assumed depth"}, "°C": [100, 150, 200, 250, 300, 350, 400], "Ni in a cycle": [1.9, 2.1, 1.6, 1.6, 1.8, 1.2], "Al in a cycle": [0, 0, 0.58, 0.68, 0.71, 0.53, 0.026], "Ni from the precursor alone": [0.023, 0.02, 0, -0.018, 0.0079, 0, 0]}, "rev-vdW-DF2, if every adsorbate crowds every other": {"50 to 75 °C": "no growth of NiAl, with solid NiCl2 favoured", "100 to 225 °C": "no growth of NiAl", "250 to 300 °C": "unlimited growth, off the film's composition, with solid NiCl2 favoured", "325 to 650 °C": "unlimited growth, off the film's composition"}, "rev-vdW-DF2, if a metal atom can join or leave the film with one halogen, as at a kink": {"50 °C": "no growth of NiAl", "75 to 225 °C": "self-limited growth, off the film's composition", "250 to 300 °C": "unlimited growth, off the film's composition, with solid NiCl2 favoured", "325 to 650 °C": "unlimited growth, off the film's composition"}}, "one_simulated_cycle": {"about": "Cycle 100 of rev-vdW-DF2's simulation at 150 °C, on each nm². Only the largest amounts are given.", "doses": [{"dose": "NiCl2", "gases_given_off_less_taken_up": {"HCl(g)": 1.5, "[NiCl2]2(g)": -0.81, "NiCl2(g)": 0.45}, "left_after_its_purge": {"Ni*": 12, "Cl*": 5.2, "NiCl2*": 2.1}, "change_in_solids": {}}, {"dose": "AlCl3", "gases_given_off_less_taken_up": {"NiCl2(g)": 0.045}, "left_after_its_purge": {"Ni*": 12, "Cl*": 5.5, "NiCl2*": 1.9}, "change_in_solids": {"Ni(s)": 0.15}}, {"dose": "H2", "gases_given_off_less_taken_up": {"H2(g)": -1.1, "HCl(g)": 0.8}, "left_after_its_purge": {"Ni*": 12, "Cl*": 6.7, "H*": 1.5, "NiCl2*": 0.93}, "change_in_solids": {"Ni(s)": 0.96}}]}, "simulated_window_up_to_400_°C": {"rev-vdW-DF2": "none", "r²SCAN+rVV10": "none", "optB88-vdW": "none", "RPBE": "none", "agreement": "No functional has one.", "rev-vdW-DF2, if every adsorbate crowds every other": "none", "rev-vdW-DF2, if the steps whose tops weren't found have no barrier": "none", "rev-vdW-DF2, if a metal atom can join or leave the film with one halogen, as at a kink": "none", "self-limited growth, without the window's other conditions": {"rev-vdW-DF2": "75 to 200 °C", "r²SCAN+rVV10": "100 to 400 °C", "optB88-vdW": "75 to 275 °C", "RPBE": "50 to 400 °C"}}}